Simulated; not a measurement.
{"fragment": "cyclo[CH2CH2CH2CH2CHCH]", "formula": "C6H10", "face": "Co(0001)", "about": "Part of a network of reactions for the thermal atomic layer deposition of Co on itself. The slab was cut from the crystal at rev-vdW-DF2's lattice (a = 2.478, c = 4.003 Å), and is 6.0 Å thick, with its lowest 50% of atoms held. It's a magnet in rev-vdW-DF2, with up to 1.7 μB on an atom, and the learned potentials that proposed its structures take no spin. In rev-vdW-DF2's tests of this slab with Cl, CO and an adatom, a finer k-mesh than the energies' moved an energy of adsorption by up to 0.02 eV (1.2%), a wider cell (where the site was the same) by 0.01 eV (0.7%), and more held layers by 0.02 eV (0.9%), where the percentages are of those energies' mean size. r²SCAN+rVV10 makes the clean slab a stronger magnet than rev-vdW-DF2 does (1.80 μB an atom against 1.67), and can stand apart on it: counted from CH₄ and H₂, it puts a C atom 0.67 eV higher, against at most 0.13 on the pure metals without spin.", "method": "Plane-wave PAW DFT. rev-vdW-DF2 made the structures and vibrations, from starts that learned potentials proposed, and r²SCAN+rVV10, optB88-vdW and RPBE are single points on those structures. optB88-vdW is close kin to rev-vdW-DF2, so their agreement shows little, and RPBE has no dispersion, so it binds large fragments too weakly. A star marks what is adsorbed. Each fragment is alone in its cell on a clean face, where a film that grows is crowded and rough. Energies are electronic, with no zero-point energy unless they say so. The slab is Co64, with its lowest 32 atoms held, in a cell of 0.85 nm² by 25 Å, with a dipole correction. Its k-mesh is 2×2 shifted for structures and 3×3 shifted for energies, which are extrapolated from a Gaussian smearing of 0.2 eV. Each energy had a search for lower electronic states. rev-vdW-DF2's also tested for a magnet, and the other methods have spin only where it found one. Free molecules and solids were relaxed in rev-vdW-DF2 too, in cells and meshes of their own, and each method has one cutoff for them and the slab. Atoms count as bonded within 1.22 times the sum of their covalent radii plus 0.1 Å, and hollows of different stacking aren't told apart. Wavenumbers are with the slab held still, so by the reduced mass the stretch of a bond to one of its atoms is too low, by up to about half where that atom is much the lighter.", "search": "The learned potential PET-MAD relaxed 112 starts, which were made by docking it at random sites. It then tried 96 changes to the lowest. Another learned potential relaxed 144 more starts. DFT relaxed 5 of the proposed structures.", "known_errors": ["Against 9 binding energies of H, O and small molecules on Ru, Rh and Ir, derived from measurements, the mean absolute error was 0.33 eV (29% of the mean size) in rev-vdW-DF2, 0.49 (43%) in r²SCAN+rVV10, 0.33 (29%) in optB88-vdW and 0.29 (25%) in RPBE. In rev-vdW-DF2, all of them were too strong. RPBE's error is mostly that of NH₃ and two alkanes, which it binds too weakly or not at all. In rev-vdW-DF2, 7 differences between them of over 0.2 eV (0.61 on average) were 25% off, and 100% had the right sign. So rev-vdW-DF2 missed our pass mark (0.2 eV and 25%, with differences under 50% off and 85% right in sign). Trends between faces are barely tested. No measured case had a halogen, a precursor or a large ligand, or was on Mo or a compound.", "A random 75 early fragments were searched again, about three times as hard and from another seed. In rev-vdW-DF2 that found a state over 0.1 eV lower (3% of a mean formation energy) in 6 of them, by at most 0.8 eV. The larger ones among them had had about 50 to 65 starts on PET-MAD, where later ones have 112."], "first_starts_that_became_something_else_on_PET-MAD": {"cyclo[CCH2CH2CH2CH2CH]* + H*": 3}, "adsorption_energy_eV": {"reaction": "cyclo[CH2CH2CH2CH2CHCH](g) → cyclo[CH2CH2CH2CH2CHCH]*", "rev-vdW-DF2": -1.08, "r²SCAN+rVV10": -1.29, "optB88-vdW": -0.99, "RPBE": 0.51, "range": "1.80 eV, 186% of their mean size (0.30 eV without RPBE)", "signs": "differ, but only by RPBE's"}, "formation_energy_eV": {"reaction": "6 CH4(g) → cyclo[CH2CH2CH2CH2CHCH]* + 7 H2(g)", "rev-vdW-DF2": 4.15, "r²SCAN+rVV10": 4.62, "optB88-vdW": 4.23, "RPBE": 6.53, "range": "2.38 eV, 49% of their mean size (0.47 eV without RPBE)", "signs": "agree"}, "desorption": {"about": "Whole, by detailed balance with an ideal gas, assuming that every collision sticks with no barrier, on 15 sites a nm². It may react sooner. The adsorbate's atoms vibrate harmonically on a rigid slab, with imaginary modes and those under 50 cm⁻¹ raised to that, which understates the entropy of what is loosely bound.", "°C": [200, 300, 400], "rev-vdW-DF2_zero_point_change_on_adsorbing_eV": -0.07, "free_energy_of_adsorption_at_10_Pa_eV": {"rev-vdW-DF2": [0.18, 0.45, 0.72], "r²SCAN+rVV10": [-0.03, 0.24, 0.51], "optB88-vdW": [0.27, 0.54, 0.81]}, "log10_rate_constant_per_s": {"rev-vdW-DF2": [5.9, 7.9, 9.3], "r²SCAN+rVV10": [3.6, 6.0, 7.7], "optB88-vdW": [6.8, 8.7, 9.9], "range": [3.2, 2.7, 2.2]}, "unbound_at_this_structure_or_too_weakly_bound_for_a_rate_in": ["RPBE"]}, "in_rev-vdW-DF2": {"bonded": "C to 2 Co (×2); H to 1 Co (×2)", "bonds_to_the_slab_Å": {"C1–Co(s)": [2.07, 2.26], "H2–Co(s)": [1.83], "C3–Co(s)": [2.07, 2.27], "H4–Co(s)": [1.84]}, "own_bonds_Å": {"C1–H2": 1.14, "C1–C3": 1.45, "C3–H4": 1.14, "C3–C5": 1.52, "C5–C8": 1.53, "C8–C11": 1.55, "C1–C14": 1.52, "C11–C14": 1.53}, "bader_charge_e": -0.37, "bader_charges_e": {"C1": -0.22, "C3": -0.22, "C5": 0.05, "C8": 0.03, "C11": 0.03, "C14": 0.05}, "work_function_eV": {"clean": 5.21, "with_it": 4.09}, "d_band_centre_of_the_bonded_atoms_when_clean_eV": -1.39, "moment_of_the_cell_μB": {"clean": 106.89, "with_it": 105.84}, "largest_move_of_a_slab_atom_Å": 0.13, "wavenumbers_cm-1": "70 75 118 152 162 211 225 304 450 475 476 633 715 776 836 851 891 930 932 991 1024 1075 1116 1137 1158 1186 1194 1220 1259 1270 1308 1322 1329 1368 1403 1413 1418 1427 2476 2486 2776 2781 2869 2871 2925 2928 2955 2973", "poses_and_their_eV_above_it_on_the_structures_mesh": [["C to 2 Co (×2); H to 1 Co (×2)", 0.0], ["C to 1 Co; C to 2 Co", 0.02], ["C to 2 Co; C to 1 Co", 0.03], ["C to 2 Co (×2); H to 1 Co", 0.05]], "structure_Å": "C1 0.00 0.00 1.84; H2 -1.13 0.15 1.84; C3 0.73 1.25 1.85; H4 0.04 2.16 1.85; C5 1.80 1.42 2.91; H6 2.44 2.30 2.69; H7 1.28 1.65 3.86; C8 2.67 0.18 3.10; H9 3.26 0.29 4.03; H10 3.43 0.15 2.28; C11 1.90 -1.16 3.10; H12 2.09 -1.73 4.02; H13 2.29 -1.80 2.28; C14 0.38 -1.02 2.90; H15 -0.08 -0.69 3.85; H16 -0.06 -2.01 2.68; Co(s) -1.34 0.13 0.02; Co(s) 1.13 0.19 0.12; Co(s) -0.05 2.36 0.03"}, "run_times": ["a search for a fragment's poses with the learned potential PET-MAD (80 atoms): 648 s on 16 vCPUs (Intel Xeon).", "relaxations with a learned potential, and not DFT (80 atoms): 23 s on one shared H100.", "rev-vdW-DF2 relaxation of a slab, 6 runs (64 to 80 atoms): 82 to 590 s each on 16 vCPUs (AMD EPYC, Intel Xeon).", "rev-vdW-DF2 single point on a slab, with a search for lower electronic states, 3 runs (64 to 80 atoms): 125 to 431 s each on 16 vCPUs (AMD EPYC, Intel Xeon).", "r²SCAN+rVV10 single point on a slab, with a search for lower electronic states, 2 runs (64 to 80 atoms): 301 to 1,047 s each on 16 vCPUs (AMD EPYC, Intel Xeon).", "optB88-vdW single point on a slab, with a search for lower electronic states, 2 runs (64 to 80 atoms): 136 to 358 s each on 16 vCPUs (AMD EPYC, Intel Xeon).", "RPBE single point on a slab, with a search for lower electronic states, 2 runs (64 to 80 atoms): 103 to 207 s each on 16 vCPUs (AMD EPYC).", "rev-vdW-DF2 force constants of an adsorbate by finite differences in the DFT code, 3 runs (80 atoms): 1,083 to 2,143 s each on 16 vCPUs (AMD EPYC, Intel Xeon)."]}